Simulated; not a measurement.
{"material": "NbPt₂ on GaP(001)", "family": "metallic compounds on III–V and II–VI semiconductors", "design": {"semiconductor": "GaP", "face": "(001)", "contact": "NbPt2"}, "name": "NbPt₂ on GaP(001)", "semiconductor": "GaP", "semiconductor_face": "(001)", "contact": "NbPt2", "contact_structure": "relaxed from COD 1523673", "contact_space_group": "Immm", "spin": "none, so any magnetic order is left out", "terminating_element": null, "segregated_element": null, "method": "Periodic cells of alternating semiconductor and contact, each with two interfaces and its own orientation of the contact, which takes the strain. The learned potential PET-MAD chose each cell's endings and arrangement. Our DFT code then relaxed all but the semiconductor's middle in r²SCAN (PAW, 480 eV). A barrier joins r²SCAN's Fermi level to the bulk's HSE06 band edges through the electrostatic potential in that middle, with spin–orbit coupling in the valence edge. It and the interface energy are means of the cell's two interfaces. The interface energy is against the bulk semiconductor and the strained contact, whose strain energy is the learned potential's, at the chemical potentials given, and against the pure element for any added atoms. A relaxation has settled once its forces are under 0.12 eV/Å and the next step promises under 0.03 eV, or once they are under 0.35 eV/Å and two steps have gained under 0.03 eV.", "check_against_measurements": {"summary": "This method failed its comparison with measurements on such contacts. Against 47 published barriers of cleanly laid contacts on III–V crystals, nearly all pure metals and two on an antimony-covered face, it was 0.30 eV off (root mean square), and 0.19 eV too low on average. The difference between two contacts on one crystal was 0.22 eV off, which is worse than the 0.17 eV of predicting none, though the difference between two semiconductors under one metal did beat that. These compounds, the ordered alloys and interface energies are unchecked. So these values are this method's, and aren't known to be a real contact's.", "properties": {}}, "notes": ["every interface is clean and at 0 K; the search lets the outer 3 to 4 Å of each crystal mix, which for a reactive metal can take up most or all of the contact, as that may be only 11 Å thick", "the search is short and can miss the lowest arrangement, and the barriers have no image lowering or band bending", "the k-mesh is shifted to leave out the zone's centre, so states at a band's very edge aren't sampled; a negative barrier means that the Fermi level lies in the band, and its size is rough", "VASP supplied the band edges' small steps from the k-mesh to the true extrema, and the spin–orbit shift"], "caution": "Some of these results are doubtful; see the notes after them.", "electron_barrier_eV": 1.16, "hole_barrier_eV": 1.07, "hse06_band_gap_eV": 2.23, "interface_energy_J_per_m2": 1.12, "values_are": "means over the cells", "cells_without_a_result": 0, "barrier_standard_error_eV": 0.1, "barrier_standard_error_is": "from the difference between a cell's two interfaces", "chemical_potentials_against_the_elements_eV": {"Ga": -0.53, "P": -0.53, "Nb": -1.16, "Pt": -0.58}, "cells": [{"contact_face": "(001)", "contact_strains_percent": [2.9, -2.9], "area_angstrom2": 89.1, "formula": "Ga48Nb24P54Pt56", "electron_barrier_eV": 1.15, "hole_barrier_eV": 1.08, "interface_energy_J_per_m2": 1.24, "rough_electron_barriers_at_the_semiconductors_upper_and_lower_faces_from_the_field_in_its_middle_eV": [1.49, 0.82], "depth_of_the_deepest_atom_whose_bonding_differs_from_the_bulks_angstrom": 4.1, "k_mesh": [4, 2, 1], "largest_force_eV_per_angstrom": 0.11, "relaxation_settled": true, "thickest_mixed_layer_angstrom": 2.0, "contact_atoms": 80, "contact_atoms_over_3.6_angstrom_from_the_semiconductors": 48, "structure_from_the_learned_potential": {"lattice_angstrom": [[7.707, 0.0, 0.0], [0.0, 11.561, 0.0], [2.483, 3.666, 37.296]], "species": ["Nb", "Nb", "Nb", "Nb", "Nb", "Nb", "Nb", "Nb", "Pt", "Pt", "Pt", "Pt", "Pt", "Pt", "Pt", "Pt", "Pt", "Pt", "Pt", "Pt", "Pt", "P", "P", "Pt", "P", "P", "P", "P", "Pt", "Pt", "Ga", "Ga", "Ga", "Ga", "Ga", "Ga", "P", "P", "P", "P", "P", "P", "Ga", "Ga", "Ga", "Ga", "Ga", "Ga", "P", "P", "P", "P", "P", "P", "Ga", "Ga", "Ga", "Ga", "Ga", "Ga", "P", "P", "P", "P", "P", "P", "Ga", "Ga", "Ga", "Ga", "Ga", "Ga", "P", "P", "P", "P", "P", "P", "Ga", "Ga", "Ga", "Ga", "Ga", "Ga", "P", "P", "P", "P", "P", "P", "Ga", "Ga", "Ga", "Ga", "Ga", "Ga", "P", "P", "P", "P", "P", "P", "Ga", "Ga", "Ga", "Ga", "Ga", "Ga", "P", "P", "P", "P", "P", "P", "Ga", "Ga", "Ga", "Ga", "Ga", "Ga", "P", "P", "P", "P", "P", "P", "Pt", "Pt", "Pt", "Pt", "Pt", "Pt", "Pt", "Pt", "Nb", "Nb", "Nb", "Nb", "Nb", "Nb", "Nb", "Nb", "Pt", "Pt", "Pt", "Pt", "Pt", "Pt", "Pt", "Pt", "Pt", "Pt", "Pt", "Pt", "Pt", "Pt", "Pt", "Pt", "Nb", "Nb", "Nb", "Nb", "Nb", "Nb", "Nb", "Nb", "Pt", "Pt", "Pt", "Pt", "Pt", "Pt", "Pt", "Pt", "Pt", "Pt", "Pt", "Pt", "Pt", "Pt", "Pt", "Pt"], "cartesian_positions_angstrom": [[1.36, 4.967, -14.52], [5.222, 10.743, -14.475], [1.386, 7.951, -14.502], [1.367, 1.995, -14.419], [5.229, 2.148, -14.392], [5.221, 7.807, -14.437], [1.398, 10.76, -14.425], [5.217, 4.971, -14.324], [7.291, 6.466, -13.074], [7.114, 0.552, -13.034], [7.161, 9.323, -13.059], [3.38, 0.634, -13.0], [3.311, 9.294, -13.036], [7.258, 3.528, -12.964], [3.132, 6.402, -13.0], [3.091, 3.529, -12.912], [5.271, 7.774, -11.568], [5.131, 5.068, -11.485], [5.321, 2.312, -11.406], [1.387, 1.55, -11.314], [5.231, 10.736, -11.215], [7.645, 11.171, -10.963], [2.74, 5.005, -11.12], [1.354, 9.327, -11.088], [7.52, 7.607, -11.018], [3.694, 0.93, -10.645], [7.482, 3.014, -10.571], [3.67, 9.083, -10.575], [0.196, 5.33, -10.55], [3.773, 4.505, -9.122], [5.906, 5.878, -9.112], [2.021, 1.753, -8.929], [5.86, 2.111, -8.912], [5.472, 9.806, -8.886], [1.987, 9.514, -8.746], [1.619, 5.723, -8.67], [5.791, 7.784, -7.646], [1.992, 3.673, -7.504], [5.742, 3.97, -7.5], [5.778, 0.136, -7.542], [1.929, 11.476, -7.483], [1.915, 7.638, -7.397], [3.872, 0.016, -6.118], [3.875, 3.849, -6.065], [3.921, 7.695, -6.142], [-0.02, -0.003, -6.131], [-0.016, 3.854, -6.126], [-0.065, 7.729, -6.13], [3.854, 1.927, -4.769], [3.854, 5.781, -4.769], [3.854, 9.634, -4.769], [0.0, 1.927, -4.769], [0.0, 5.781, -4.769], [0.0, 9.634, -4.769], [5.781, 9.634, -3.406], [5.781, 1.927, -3.406], [5.781, 5.781, -3.406], [1.927, 9.634, -3.406], [1.927, 1.927, -3.406], [1.927, 5.781, -3.406], [5.781, 0.0, -2.044], [5.781, 3.854, -2.044], [5.781, 7.708, -2.044], [1.927, 0.0, -2.044], [1.927, 3.854, -2.044], [1.927, 7.708, -2.044], [0.0, 7.708, -0.681], [0.0, 0.0, -0.681], [0.0, 3.854, -0.681], [3.854, 7.708, -0.681], [3.854, 0.0, -0.681], [3.854, 3.854, -0.681], [0.0, 9.634, 0.681], [0.0, 1.927, 0.681], [0.0, 5.781, 0.681], [3.854, 9.634, 0.681], [3.854, 1.927, 0.681], [3.854, 5.781, 0.681], [1.927, 5.781, 2.044], [1.927, 9.634, 2.044], [1.927, 1.927, 2.044], [5.781, 5.781, 2.044], [5.781, 9.634, 2.044], [5.781, 1.927, 2.044], [1.927, 7.708, 3.406], [1.927, 0.0, 3.406], [1.927, 3.854, 3.406], [5.781, 7.708, 3.406], [5.781, 0.0, 3.406], [5.781, 3.854, 3.406], [3.854, 3.854, 4.769], [3.854, 7.708, 4.769], [3.854, 0.0, 4.769], [7.708, 3.854, 4.769], [7.708, 7.708, 4.769], [7.708, 0.0, 4.769], [3.852, 5.78, 6.14], [3.853, 9.623, 6.121], [3.852, 1.937, 6.121], [7.706, 5.78, 6.14], [7.706, 9.623, 6.121], [7.706, 1.937, 6.121], [1.927, 9.611, 7.485], [1.926, 1.951, 7.485], [5.78, 9.611, 7.485], [5.78, 1.951, 7.485], [1.926, 5.78, 7.517], [5.78, 5.779, 7.517], [1.926, 11.561, 8.791], [5.779, 11.561, 8.791], [5.779, 7.698, 8.885], [1.926, 7.698, 8.886], [1.925, 3.86, 8.89], [5.779, 3.86, 8.89], [-0.0, 11.557, 10.13], [3.853, -0.006, 10.132], [-0.0, 3.811, 10.286], [3.854, 7.746, 10.281], [3.853, 3.81, 10.286], [-0.0, 7.748, 10.28], [-0.0, 1.836, 11.607], [3.854, 1.835, 11.607], [3.854, 9.714, 11.607], [0.0, 9.716, 11.604], [0.002, 5.782, 11.751], [3.856, 5.78, 11.751], [1.924, 7.155, 12.898], [5.78, 7.155, 12.898], [5.779, 4.351, 12.897], [1.926, 4.352, 12.896], [5.782, 10.031, 12.905], [1.926, 10.031, 12.904], [5.779, 1.486, 12.903], [1.925, 1.486, 12.903], [-0.0, 8.634, 14.312], [3.854, 8.634, 14.31], [3.852, 2.879, 14.31], [-0.001, 2.879, 14.31], [-0.001, -0.021, 14.307], [3.852, -0.024, 14.306], [3.853, 5.756, 14.35], [-0.001, 5.753, 14.351], [1.927, 10.081, 15.684], [5.78, 10.082, 15.685], [1.929, 1.432, 15.683], [5.778, 1.432, 15.684], [5.781, 7.188, 15.716], [1.928, 7.189, 15.716], [1.928, 4.326, 15.717], [5.778, 4.325, 15.718], [3.853, -0.026, 17.152], [0.0, -0.025, 17.145], [3.852, 2.866, 17.183], [0.001, 2.866, 17.17], [3.853, 5.759, 17.22], [-0.0, 5.757, 17.215], [3.855, 8.646, 17.177], [-0.001, 8.646, 17.176], [1.929, 1.412, 18.574], [5.78, 1.415, 18.57], [1.93, 4.31, 18.598], [5.778, 4.306, 18.598], [1.926, 7.204, 18.604], [5.782, 7.2, 18.604], [1.926, 10.085, 18.574], [5.782, 10.09, 18.577], [3.855, -0.033, 19.986], [0.002, -0.032, 19.963], [3.855, 2.864, 20.017], [0.003, 2.869, 19.975], [3.858, 5.758, 20.025], [-0.001, 5.759, 20.009], [3.862, 8.64, 20.002], [-0.008, 8.638, 19.999], [1.906, 1.415, 21.458], [5.815, 1.414, 21.456], [1.905, 4.32, 21.488], [5.806, 4.314, 21.498], [1.913, 7.197, 21.519], [5.792, 7.185, 21.543], [1.906, 10.077, 21.469], [5.795, 10.089, 21.496]]}, "structure_relaxed_in_r2scan": {"lattice_angstrom": [[7.707, 0.0, 0.0], [0.0, 11.561, 0.0], [2.483, 3.674, 37.249]], "species": ["Nb", "Nb", "Nb", "Nb", "Nb", "Nb", "Nb", "Nb", "Pt", "Pt", "Pt", "Pt", "Pt", "Pt", "Pt", "Pt", "Pt", "Pt", "Pt", "Pt", "Pt", "P", "P", "Pt", "P", "P", "P", "P", "Pt", "Pt", "Ga", "Ga", "Ga", "Ga", "Ga", "Ga", "P", "P", "P", "P", "P", "P", "Ga", "Ga", "Ga", "Ga", "Ga", "Ga", "P", "P", "P", "P", "P", "P", "Ga", "Ga", "Ga", "Ga", "Ga", "Ga", "P", "P", "P", "P", "P", "P", "Ga", "Ga", "Ga", "Ga", "Ga", "Ga", "P", "P", "P", "P", "P", "P", "Ga", "Ga", "Ga", "Ga", "Ga", "Ga", "P", "P", "P", "P", "P", "P", "Ga", "Ga", "Ga", "Ga", "Ga", "Ga", "P", "P", "P", "P", "P", "P", "Ga", "Ga", "Ga", "Ga", "Ga", "Ga", "P", "P", "P", "P", "P", "P", "Ga", "Ga", "Ga", "Ga", "Ga", "Ga", "P", "P", "P", "P", "P", "P", "Pt", "Pt", "Pt", "Pt", "Pt", "Pt", "Pt", "Pt", "Nb", "Nb", "Nb", "Nb", "Nb", "Nb", "Nb", "Nb", "Pt", "Pt", "Pt", "Pt", "Pt", "Pt", "Pt", "Pt", "Pt", "Pt", "Pt", "Pt", "Pt", "Pt", "Pt", "Pt", "Nb", "Nb", "Nb", "Nb", "Nb", "Nb", "Nb", "Nb", "Pt", "Pt", "Pt", "Pt", "Pt", "Pt", "Pt", "Pt", "Pt", "Pt", "Pt", "Pt", "Pt", "Pt", "Pt", "Pt"], "cartesian_positions_angstrom": [[1.355, 4.96, -14.495], [5.219, 10.734, -14.492], [1.393, 7.971, -14.484], [1.368, 1.956, -14.422], [5.234, 2.189, -14.39], [5.226, 7.771, -14.439], [1.386, 10.756, -14.43], [5.233, 4.985, -14.334], [7.31, 6.485, -13.071], [7.095, 0.522, -13.051], [7.118, 9.323, -13.078], [3.414, 0.663, -13.006], [3.34, 9.31, -13.046], [7.274, 3.422, -12.963], [3.145, 6.414, -13.002], [3.059, 3.526, -12.908], [5.26, 7.739, -11.581], [5.194, 5.04, -11.553], [5.308, 2.266, -11.432], [1.37, 1.62, -11.337], [5.254, 10.709, -11.218], [7.672, 11.169, -10.994], [2.746, 5.016, -11.16], [1.37, 9.303, -11.127], [7.507, 7.619, -11.025], [3.685, 0.886, -10.641], [7.444, 3.044, -10.576], [3.675, 9.079, -10.581], [0.171, 5.35, -10.519], [3.802, 4.518, -9.183], [5.897, 5.91, -9.099], [2.033, 1.777, -8.96], [5.775, 2.095, -8.943], [5.505, 9.806, -8.911], [2.009, 9.53, -8.781], [1.647, 5.729, -8.668], [5.798, 7.798, -7.633], [1.994, 3.683, -7.507], [5.719, 3.949, -7.506], [5.772, 0.136, -7.545], [1.931, 11.497, -7.503], [1.928, 7.659, -7.413], [3.866, 0.016, -6.132], [3.868, 3.842, -6.074], [3.916, 7.698, -6.152], [-0.017, -0.0, -6.145], [-0.016, 3.853, -6.145], [-0.048, 7.727, -6.137], [3.854, 1.927, -4.769], [3.854, 5.781, -4.769], [3.854, 9.634, -4.769], [0.0, 1.927, -4.769], [0.0, 5.781, -4.769], [0.0, 9.634, -4.769], [5.781, 9.634, -3.406], [5.781, 1.927, -3.406], [5.781, 5.781, -3.406], [1.927, 9.634, -3.406], [1.927, 1.927, -3.406], [1.927, 5.781, -3.406], [5.781, 0.0, -2.044], [5.781, 3.854, -2.044], [5.781, 7.708, -2.044], [1.927, 0.0, -2.044], [1.927, 3.854, -2.044], [1.927, 7.708, -2.044], [0.0, 7.708, -0.681], [0.0, 0.0, -0.681], [0.0, 3.854, -0.681], [3.854, 7.708, -0.681], [3.854, 0.0, -0.681], [3.854, 3.854, -0.681], [0.0, 9.634, 0.681], [0.0, 1.927, 0.681], [0.0, 5.781, 0.681], [3.854, 9.634, 0.681], [3.854, 1.927, 0.681], [3.854, 5.781, 0.681], [1.927, 5.781, 2.044], [1.927, 9.634, 2.044], [1.927, 1.927, 2.044], [5.781, 5.781, 2.044], [5.781, 9.634, 2.044], [5.781, 1.927, 2.044], [1.927, 7.708, 3.406], [1.927, 0.0, 3.406], [1.927, 3.854, 3.406], [5.781, 7.708, 3.406], [5.781, 0.0, 3.406], [5.781, 3.854, 3.406], [3.854, 3.854, 4.769], [3.854, 7.708, 4.769], [3.854, 0.0, 4.769], [7.708, 3.854, 4.769], [7.708, 7.708, 4.769], [7.708, 0.0, 4.769], [3.853, 5.78, 6.141], [3.853, 9.624, 6.126], [3.853, 1.938, 6.128], [7.707, 5.78, 6.141], [7.707, 9.624, 6.126], [7.707, 1.938, 6.128], [1.926, 9.608, 7.493], [1.927, 1.954, 7.496], [5.78, 9.608, 7.494], [5.78, 1.953, 7.495], [1.926, 5.778, 7.52], [5.78, 5.778, 7.519], [1.927, 11.561, 8.801], [5.781, 11.56, 8.801], [5.779, 7.694, 8.899], [1.926, 7.695, 8.898], [1.925, 3.864, 8.906], [5.779, 3.864, 8.905], [0.0, 11.557, 10.146], [3.854, -0.005, 10.146], [-0.002, 3.81, 10.305], [3.852, 7.75, 10.295], [3.852, 3.81, 10.305], [-0.002, 7.749, 10.294], [-0.001, 1.84, 11.6], [3.853, 1.839, 11.598], [3.855, 9.712, 11.598], [0.001, 9.711, 11.594], [-0.001, 5.784, 11.769], [3.853, 5.785, 11.769], [1.924, 7.151, 12.923], [5.782, 7.149, 12.922], [5.78, 4.355, 12.924], [1.931, 4.358, 12.924], [5.785, 10.01, 12.931], [1.926, 10.011, 12.93], [5.779, 1.505, 12.929], [1.926, 1.506, 12.929], [0.0, 8.64, 14.337], [3.854, 8.641, 14.328], [3.853, 2.87, 14.337], [0.0, 2.872, 14.333], [0.0, -0.022, 14.28], [3.854, -0.03, 14.276], [3.854, 5.761, 14.371], [0.001, 5.753, 14.37], [1.928, 10.068, 15.697], [5.778, 10.068, 15.698], [1.932, 1.442, 15.695], [5.779, 1.441, 15.696], [5.782, 7.178, 15.726], [1.928, 7.178, 15.727], [1.927, 4.333, 15.727], [5.779, 4.334, 15.727], [3.852, -0.026, 17.142], [0.002, -0.027, 17.134], [3.852, 2.869, 17.183], [0.002, 2.869, 17.17], [3.854, 5.754, 17.221], [0.001, 5.758, 17.218], [3.857, 8.639, 17.176], [-0.001, 8.642, 17.174], [1.925, 1.404, 18.562], [5.782, 1.417, 18.561], [1.927, 4.313, 18.585], [5.781, 4.305, 18.587], [1.928, 7.212, 18.591], [5.782, 7.202, 18.589], [1.93, 10.085, 18.565], [5.778, 10.096, 18.564], [3.86, -0.027, 19.964], [-0.003, -0.051, 19.946], [3.852, 2.867, 19.994], [0.005, 2.865, 19.958], [3.86, 5.759, 20.003], [-0.002, 5.781, 19.994], [3.868, 8.638, 19.982], [-0.009, 8.642, 19.974], [1.906, 1.415, 21.409], [5.816, 1.421, 21.424], [1.894, 4.328, 21.451], [5.812, 4.324, 21.467], [1.934, 7.197, 21.488], [5.779, 7.189, 21.52], [1.93, 10.07, 21.434], [5.77, 10.073, 21.468]]}}, {"contact_face": "(103)", "contact_strains_percent": [2.3, 1.7], "area_angstrom2": 74.3, "formula": "Ga40Nb20P43Pt42", "electron_barrier_eV": 1.17, "hole_barrier_eV": 1.07, "interface_energy_J_per_m2": 1.16, "rough_electron_barriers_at_the_semiconductors_upper_and_lower_faces_from_the_field_in_its_middle_eV": [1.35, 0.98], "k_mesh": [4, 4, 1], "largest_force_eV_per_angstrom": 0.045, "relaxation_settled": true, "thickest_mixed_layer_angstrom": 0.5, "contact_atoms": 62, "contact_atoms_over_3.6_angstrom_from_the_semiconductors": 35, "structure_from_the_learned_potential": {"lattice_angstrom": [[3.854, 7.707, 0.0], [-7.707, 3.854, 0.0], [4.29, 1.028, 36.263]], "species": ["Pt", "Nb", "Nb", "Nb", "Pt", "Pt", "Pt", "Pt", "Pt", "Pt", "Nb", "Pt", "Pt", "Nb", "Nb", "Pt", "Pt", "Pt", "P", "P", "P", "P", "P", "Ga", "Ga", "Ga", "Ga", "Ga", "P", "P", "P", "P", "P", "Ga", "Ga", "Ga", "Ga", "Ga", "P", "P", "P", "P", "P", "Ga", "Ga", "Ga", "Ga", "Ga", "P", "P", "P", "P", "P", "Ga", "Ga", "Ga", "Ga", "Ga", "P", "P", "P", "P", "P", "Ga", "Ga", "Ga", "Ga", "Ga", "P", "P", "P", "P", "P", "Ga", "Ga", "Ga", "Ga", "Ga", "P", "P", "P", "P", "P", "Ga", "Ga", "Ga", "Ga", "Ga", "P", "P", "P", "P", "P", "Ga", "Ga", "Ga", "Ga", "Ga", "P", "P", "Pt", "Pt", "Pt", "Pt", "P", "Nb", "Pt", "Pt", "Nb", "Nb", "Pt", "Pt", "Pt", "Pt", "Pt", "Nb", "Nb", "Pt", "Pt", "Pt", "Pt", "Nb", "Nb", "Nb", "Pt", "Pt", "Pt", "Pt", "Pt", "Pt", "Nb", "Nb", "Nb", "Pt", "Pt", "Pt", "Pt", "Pt", "Pt", "Nb", "Nb", "Nb", "Pt", "Pt", "Pt"], "cartesian_positions_angstrom": [[-4.92, 8.075, -13.925], [-2.336, 6.747, -13.883], [-6.233, 5.503, -13.866], [1.575, 7.994, -13.84], [-3.598, 10.662, -13.853], [0.173, 5.454, -13.843], [-3.656, 4.214, -13.861], [-0.948, 9.31, -13.818], [-1.098, 2.842, -13.779], [-4.331, 6.343, -12.055], [2.16, 5.928, -11.98], [-2.874, 8.764, -11.926], [-0.394, 7.31, -11.877], [-1.893, 4.745, -11.889], [-5.301, 3.567, -11.872], [0.703, 3.647, -11.768], [-0.207, 0.658, -11.676], [-2.709, 2.125, -11.636], [-0.815, 9.224, -10.634], [0.053, 5.578, -10.359], [-3.802, 10.215, -10.268], [-3.895, 5.112, -10.194], [0.306, 2.173, -10.06], [-1.884, 2.044, -9.189], [1.957, 5.848, -8.88], [-1.938, 5.631, -8.873], [-5.595, 5.736, -8.676], [-2.036, 9.686, -8.685], [1.883, 7.831, -7.63], [-1.977, 7.629, -7.549], [-5.708, 7.764, -7.495], [-1.926, 3.764, -7.492], [-5.772, 3.847, -7.322], [-0.002, 7.716, -6.177], [-3.8, 3.846, -6.073], [-3.834, 7.708, -6.095], [-0.089, 0.014, -6.128], [0.021, 3.847, -6.144], [-3.854, 1.927, -4.769], [-3.854, 5.781, -4.769], [-3.854, 9.634, -4.769], [0.0, 1.927, -4.769], [0.0, 5.781, -4.769], [1.927, 5.781, -3.406], [-1.927, 1.927, -3.406], [-1.927, 5.781, -3.406], [-1.927, 9.634, -3.406], [-5.781, 5.781, -3.406], [1.927, 7.708, -2.044], [-1.927, 3.854, -2.044], [-1.927, 7.708, -2.044], [-5.781, 3.854, -2.044], [1.927, 3.854, -2.044], [-3.854, 7.708, -0.681], [0.0, 0.0, -0.681], [0.0, 3.854, -0.681], [0.0, 7.708, -0.681], [-3.854, 3.854, -0.681], [-3.854, 9.634, 0.681], [0.0, 1.927, 0.681], [0.0, 5.781, 0.681], [0.0, 9.634, 0.681], [-3.854, 5.781, 0.681], [-1.927, 5.781, 2.044], [-1.927, 9.634, 2.044], [-5.781, 5.781, 2.044], [1.927, 5.781, 2.044], [-1.927, 1.927, 2.044], [-1.927, 7.708, 3.406], [-5.781, 3.854, 3.406], [1.927, 3.854, 3.406], [1.927, 7.708, 3.406], [-1.927, 3.854, 3.406], [0.0, 3.854, 4.769], [0.0, 7.708, 4.769], [-3.854, 3.854, 4.769], [-3.854, 7.708, 4.769], [-3.854, 11.561, 4.769], [0.039, 5.785, 6.141], [-0.053, 9.621, 6.131], [-3.812, 5.791, 6.114], [-3.874, 9.631, 6.165], [-0.004, 1.924, 6.117], [-5.753, 5.744, 7.426], [-1.96, 1.917, 7.438], [-1.874, 5.872, 7.486], [-1.964, 9.6, 7.55], [1.926, 5.743, 7.578], [-2.034, 3.901, 8.721], [-5.757, 3.869, 8.858], [-5.729, 7.566, 8.889], [1.873, 7.747, 8.895], [-1.935, 7.72, 8.984], [-0.121, 3.629, 9.99], [-0.007, 0.132, 10.136], [-3.846, 4.111, 10.282], [0.003, 8.179, 10.387], [-3.868, 7.264, 10.427], [0.707, 5.446, 11.268], [-1.141, 2.309, 11.864], [-3.531, 2.394, 12.06], [-3.828, 5.567, 12.306], [0.226, 0.529, 12.493], [-2.843, 8.186, 12.506], [-2.009, 10.323, 12.545], [-1.343, 4.728, 12.627], [1.378, 3.394, 12.643], [-0.005, 7.246, 12.68], [2.605, 5.944, 12.728], [-0.615, 2.657, 14.475], [-5.702, 5.291, 14.512], [-3.149, 3.867, 14.508], [1.982, 7.809, 14.567], [-1.965, 6.522, 14.573], [0.652, 5.243, 14.574], [-0.622, 9.13, 14.586], [-4.503, 7.754, 14.617], [-3.14, 10.292, 14.638], [-2.504, 8.401, 16.534], [-2.529, 1.983, 16.48], [1.276, 3.266, 16.496], [0.049, 0.742, 16.504], [-3.84, 5.852, 16.518], [0.039, 7.14, 16.528], [-1.29, 4.579, 16.518], [2.612, 5.86, 16.532], [-5.081, 3.335, 16.536], [-1.904, 6.475, 18.469], [1.982, 7.774, 18.465], [-5.752, 5.212, 18.467], [-3.173, 10.357, 18.486], [-3.178, 3.928, 18.498], [0.647, 5.222, 18.458], [-0.623, 2.665, 18.502], [-4.491, 7.797, 18.484], [-0.602, 9.101, 18.506], [-1.256, 4.564, 20.445], [2.585, 5.836, 20.433], [-5.108, 3.304, 20.433], [-2.564, 8.429, 20.428], [-2.505, 1.998, 20.464], [1.328, 3.268, 20.46], [0.04, 0.736, 20.47], [-3.836, 5.897, 20.462], [0.005, 7.17, 20.433]]}, "structure_relaxed_in_r2scan": {"lattice_angstrom": [[3.854, 7.707, 0.0], [-7.707, 3.854, 0.0], [4.295, 1.098, 36.198]], "species": ["Pt", "Nb", "Nb", "Nb", "Pt", "Pt", "Pt", "Pt", "Pt", "Pt", "Nb", "Pt", "Pt", "Nb", "Nb", "Pt", "Pt", "Pt", "P", "P", "P", "P", "P", "Ga", "Ga", "Ga", "Ga", "Ga", "P", "P", "P", "P", "P", "Ga", "Ga", "Ga", "Ga", "Ga", "P", "P", "P", "P", "P", "Ga", "Ga", "Ga", "Ga", "Ga", "P", "P", "P", "P", "P", "Ga", "Ga", "Ga", "Ga", "Ga", "P", "P", "P", "P", "P", "Ga", "Ga", "Ga", "Ga", "Ga", "P", "P", "P", "P", "P", "Ga", "Ga", "Ga", "Ga", "Ga", "P", "P", "P", "P", "P", "Ga", "Ga", "Ga", "Ga", "Ga", "P", "P", "P", "P", "P", "Ga", "Ga", "Ga", "Ga", "Ga", "P", "P", "Pt", "Pt", "Pt", "Pt", "P", "Nb", "Pt", "Pt", "Nb", "Nb", "Pt", "Pt", "Pt", "Pt", "Pt", "Nb", "Nb", "Pt", "Pt", "Pt", "Pt", "Nb", "Nb", "Nb", "Pt", "Pt", "Pt", "Pt", "Pt", "Pt", "Nb", "Nb", "Nb", "Pt", "Pt", "Pt", "Pt", "Pt", "Pt", "Nb", "Nb", "Nb", "Pt", "Pt", "Pt"], "cartesian_positions_angstrom": [[-4.957, 8.089, -13.87], [-2.353, 6.717, -13.872], [-6.244, 5.482, -13.829], [1.566, 7.97, -13.814], [-3.583, 10.671, -13.84], [0.151, 5.43, -13.843], [-3.659, 4.185, -13.88], [-0.952, 9.31, -13.809], [-1.138, 2.84, -13.75], [-4.338, 6.318, -12.045], [2.122, 5.976, -11.98], [-2.915, 8.743, -11.919], [-0.426, 7.304, -11.893], [-1.926, 4.752, -11.889], [-5.314, 3.573, -11.874], [0.682, 3.62, -11.73], [-0.205, 0.675, -11.656], [-2.678, 2.097, -11.565], [-0.83, 9.222, -10.658], [0.046, 5.564, -10.373], [-3.786, 10.259, -10.299], [-3.922, 5.068, -10.194], [0.307, 2.16, -10.018], [-1.874, 2.044, -9.151], [1.941, 5.856, -8.905], [-1.934, 5.65, -8.898], [-5.579, 5.739, -8.662], [-2.021, 9.694, -8.717], [1.886, 7.822, -7.625], [-1.979, 7.641, -7.556], [-5.707, 7.78, -7.502], [-1.932, 3.791, -7.496], [-5.763, 3.842, -7.326], [-0.008, 7.714, -6.185], [-3.802, 3.846, -6.075], [-3.835, 7.708, -6.105], [-0.08, 0.01, -6.136], [0.019, 3.85, -6.154], [-3.854, 1.927, -4.769], [-3.854, 5.781, -4.769], [-3.854, 9.634, -4.769], [0.0, 1.927, -4.769], [0.0, 5.781, -4.769], [1.927, 5.781, -3.406], [-1.927, 1.927, -3.406], [-1.927, 5.781, -3.406], [-1.927, 9.634, -3.406], [-5.781, 5.781, -3.406], [1.927, 7.708, -2.044], [-1.927, 3.854, -2.044], [-1.927, 7.708, -2.044], [-5.781, 3.854, -2.044], [1.927, 3.854, -2.044], [-3.854, 7.708, -0.681], [0.0, 0.0, -0.681], [0.0, 3.854, -0.681], [0.0, 7.708, -0.681], [-3.854, 3.854, -0.681], [-3.854, 9.634, 0.681], [0.0, 1.927, 0.681], [0.0, 5.781, 0.681], [0.0, 9.634, 0.681], [-3.854, 5.781, 0.681], [-1.927, 5.781, 2.044], [-1.927, 9.634, 2.044], [-5.781, 5.781, 2.044], [1.927, 5.781, 2.044], [-1.927, 1.927, 2.044], [-1.927, 7.708, 3.406], [-5.781, 3.854, 3.406], [1.927, 3.854, 3.406], [1.927, 7.708, 3.406], [-1.927, 3.854, 3.406], [0.0, 3.854, 4.769], [0.0, 7.708, 4.769], [-3.854, 3.854, 4.769], [-3.854, 7.708, 4.769], [-3.854, 11.561, 4.769], [0.035, 5.781, 6.14], [-0.058, 9.621, 6.133], [-3.82, 5.788, 6.113], [-3.874, 9.63, 6.164], [-0.012, 1.924, 6.115], [-5.763, 5.741, 7.43], [-1.967, 1.911, 7.445], [-1.88, 5.863, 7.49], [-1.972, 9.59, 7.563], [1.922, 5.732, 7.58], [-2.038, 3.892, 8.727], [-5.781, 3.872, 8.864], [-5.741, 7.556, 8.897], [1.858, 7.738, 8.892], [-1.947, 7.701, 8.994], [-0.13, 3.587, 10.007], [-0.033, 0.097, 10.16], [-3.856, 4.084, 10.26], [-0.006, 8.159, 10.37], [-3.875, 7.243, 10.451], [0.776, 5.421, 11.242], [-1.154, 2.264, 11.854], [-3.549, 2.345, 12.039], [-3.77, 5.511, 12.302], [0.277, 0.532, 12.524], [-2.8, 8.161, 12.503], [-2.019, 10.293, 12.526], [-1.277, 4.685, 12.604], [1.413, 3.384, 12.645], [0.031, 7.187, 12.677], [2.641, 5.937, 12.721], [-0.62, 2.688, 14.473], [-5.701, 5.319, 14.524], [-3.157, 3.866, 14.503], [1.99, 7.793, 14.555], [-1.948, 6.481, 14.561], [0.673, 5.229, 14.608], [-0.602, 9.108, 14.587], [-4.466, 7.785, 14.595], [-3.114, 10.327, 14.651], [-2.493, 8.425, 16.494], [-2.518, 2.003, 16.447], [1.285, 3.307, 16.486], [0.049, 0.769, 16.49], [-3.826, 5.872, 16.504], [0.05, 7.152, 16.473], [-1.303, 4.591, 16.511], [2.643, 5.868, 16.519], [-5.059, 3.353, 16.515], [-1.899, 6.531, 18.444], [1.963, 7.815, 18.443], [-5.752, 5.26, 18.445], [-3.162, 10.397, 18.452], [-3.173, 3.952, 18.495], [0.645, 5.259, 18.417], [-0.623, 2.694, 18.472], [-4.478, 7.822, 18.453], [-0.604, 9.136, 18.47], [-1.272, 4.636, 20.397], [2.59, 5.887, 20.372], [-5.109, 3.355, 20.407], [-2.568, 8.487, 20.38], [-2.508, 2.055, 20.425], [1.33, 3.318, 20.433], [0.043, 0.778, 20.434], [-3.842, 5.951, 20.431], [0.003, 7.225, 20.411]]}}, {"contact_face": "(103)", "contact_strains_percent": [-2.9, -3.5], "area_angstrom2": 89.1, "formula": "Ga48Nb28P54Pt56", "electron_barrier_eV": 0.99, "hole_barrier_eV": 1.24, "interface_energy_J_per_m2": 0.98, "k_mesh": [4, 2, 1], "largest_force_eV_per_angstrom": 0.048, "relaxation_settled": true, "thickest_mixed_layer_angstrom": 0.0, "contact_atoms": 84, "contact_atoms_over_3.6_angstrom_from_the_semiconductors": 58, "structure_from_the_learned_potential": {"lattice_angstrom": [[7.707, 0.0, 0.0], [0.0, 11.561, 0.0], [-1.938, 5.687, 37.633]], "species": ["Nb", "Nb", "Pt", "Pt", "Nb", "Nb", "Pt", "Pt", "Pt", "Pt", "Pt", "Pt", "Pt", "Nb", "Pt", "Nb", "Nb", "Nb", "Pt", "Pt", "Pt", "Pt", "Pt", "Pt", "P", "P", "P", "P", "P", "P", "Ga", "Ga", "Ga", "Ga", "Ga", "Ga", "P", "P", "P", "P", "P", "P", "Ga", "Ga", "Ga", "Ga", "Ga", "Ga", "P", "P", "P", "P", "P", "P", "Ga", "Ga", "Ga", "Ga", "Ga", "Ga", "P", "P", "P", "P", "P", "P", "Ga", "Ga", "Ga", "Ga", "Ga", "Ga", "P", "P", "P", "P", "P", "P", "Ga", "Ga", "Ga", "Ga", "Ga", "Ga", "P", "P", "P", "P", "P", "P", "Ga", "Ga", "Ga", "Ga", "Ga", "Ga", "P", "P", "P", "P", "P", "P", "Ga", "Ga", "Ga", "Ga", "Ga", "Ga", "P", "P", "P", "P", "P", "P", "Ga", "Ga", "Ga", "Ga", "Ga", "Ga", "P", "P", "P", "P", "P", "P", "Pt", "Pt", "Pt", "Pt", "Nb", "Nb", "Nb", "Nb", "Pt", "Pt", "Pt", "Pt", "Pt", "Pt", "Nb", "Nb", "Pt", "Pt", "Nb", "Nb", "Pt", "Pt", "Pt", "Pt", "Pt", "Pt", "Pt", "Pt", "Nb", "Nb", "Nb", "Nb", "Pt", "Pt", "Pt", "Pt", "Pt", "Pt", "Pt", "Pt", "Nb", "Nb", "Nb", "Nb", "Pt", "Pt", "Pt", "Pt", "Pt", "Pt", "Pt", "Pt", "Nb", "Nb", "Nb", "Nb", "Pt", "Pt", "Pt", "Pt"], "cartesian_positions_angstrom": [[3.857, 5.774, -14.019], [0.004, 5.774, -14.019], [5.786, 3.869, -14.0], [1.933, 3.869, -13.998], [5.786, 0.029, -13.976], [1.932, 0.028, -13.975], [0.006, 9.713, -13.935], [3.858, 9.713, -13.934], [0.005, 1.938, -13.908], [3.859, 1.938, -13.908], [5.786, 7.725, -13.891], [1.932, 7.727, -13.888], [5.784, 5.786, -11.999], [1.931, 2.02, -11.983], [1.931, 5.787, -11.999], [5.785, 2.022, -11.983], [0.006, 7.743, -11.913], [3.861, 7.743, -11.913], [0.007, 0.091, -11.77], [3.863, 0.091, -11.77], [5.786, 9.67, -11.842], [1.932, 9.671, -11.831], [0.01, 3.832, -11.672], [3.862, 3.832, -11.672], [7.704, 9.698, -10.335], [3.86, 9.698, -10.335], [7.707, 5.774, -10.299], [3.853, 5.774, -10.299], [0.0, 1.909, -10.212], [3.854, 1.909, -10.212], [1.925, 5.766, -8.879], [5.779, 5.766, -8.879], [1.927, 9.642, -8.871], [5.781, 9.644, -8.861], [5.782, 1.925, -8.764], [1.928, 1.924, -8.764], [1.926, 7.703, -7.522], [5.781, 7.701, -7.519], [1.927, 11.543, -7.48], [1.928, 3.867, -7.48], [5.782, 3.868, -7.48], [5.781, 11.547, -7.476], [3.854, 0.002, -6.109], [3.856, 3.852, -6.112], [3.854, 7.71, -6.139], [0.002, 0.002, -6.108], [0.002, 3.852, -6.112], [0.001, 7.71, -6.139], [3.854, 1.927, -4.769], [3.854, 5.781, -4.769], [3.854, 9.634, -4.769], [0.0, 1.927, -4.769], [0.0, 5.781, -4.769], [0.0, 9.634, -4.769], [5.781, 9.634, -3.406], [5.781, 1.927, -3.406], [5.781, 5.781, -3.406], [1.927, 9.634, -3.406], [1.927, 1.927, -3.406], [1.927, 5.781, -3.406], [5.781, 0.0, -2.044], [5.781, 3.854, -2.044], [5.781, 7.708, -2.044], [1.927, 0.0, -2.044], [1.927, 3.854, -2.044], [1.927, 7.708, -2.044], [0.0, 7.708, -0.681], [0.0, 0.0, -0.681], [0.0, 3.854, -0.681], [3.854, 7.708, -0.681], [3.854, 0.0, -0.681], [3.854, 3.854, -0.681], [0.0, 9.634, 0.681], [0.0, 1.927, 0.681], [0.0, 5.781, 0.681], [3.854, 9.634, 0.681], [3.854, 1.927, 0.681], [3.854, 5.781, 0.681], [1.927, 5.781, 2.044], [1.927, 9.634, 2.044], [1.927, 1.927, 2.044], [5.781, 5.781, 2.044], [5.781, 9.634, 2.044], [5.781, 1.927, 2.044], [1.927, 7.708, 3.406], [1.927, 0.0, 3.406], [1.927, 3.854, 3.406], [5.781, 7.708, 3.406], [5.781, 0.0, 3.406], [5.781, 3.854, 3.406], [3.854, 3.854, 4.769], [3.854, 7.708, 4.769], [3.854, 0.0, 4.769], [7.708, 3.854, 4.769], [7.708, 7.708, 4.769], [7.708, 0.0, 4.769], [3.852, 5.793, 6.139], [3.852, 9.623, 6.145], [3.852, 1.923, 6.128], [7.706, 5.793, 6.139], [7.706, 9.623, 6.145], [7.706, 1.923, 6.128], [5.78, 1.916, 7.474], [1.926, 1.916, 7.474], [1.926, 5.811, 7.494], [5.78, 5.811, 7.494], [1.926, 9.613, 7.504], [5.78, 9.613, 7.504], [5.78, 3.861, 8.812], [1.926, 3.861, 8.812], [1.928, 11.55, 8.842], [5.781, 11.55, 8.842], [5.782, 7.706, 8.932], [1.928, 7.706, 8.931], [-0.0, 3.814, 10.138], [3.854, 3.814, 10.138], [0.002, 0.022, 10.19], [3.855, 0.022, 10.19], [0.002, 7.712, 10.308], [3.856, 7.712, 10.308], [3.852, 1.944, 11.609], [-0.002, 1.944, 11.609], [7.702, 5.64, 11.712], [3.848, 5.64, 11.712], [7.704, 9.743, 11.746], [3.85, 9.743, 11.746], [1.922, 5.694, 13.07], [5.776, 5.694, 13.07], [1.922, 9.556, 13.129], [5.775, 9.556, 13.129], [3.85, 7.639, 13.238], [7.704, 7.639, 13.238], [5.777, 1.819, 13.327], [1.923, 1.819, 13.327], [7.703, 11.55, 13.385], [3.849, 11.55, 13.385], [3.849, 3.764, 13.385], [7.702, 3.764, 13.385], [1.923, 7.716, 15.204], [5.776, 7.716, 15.204], [3.849, 9.621, 15.367], [-0.004, 9.621, 15.367], [3.848, 5.753, 15.321], [7.702, 5.753, 15.321], [5.776, 3.823, 15.4], [1.922, 3.823, 15.4], [3.85, 1.924, 15.41], [-0.004, 1.924, 15.41], [5.777, 11.533, 15.404], [1.923, 11.533, 15.404], [1.922, 9.61, 17.409], [3.849, 3.858, 17.427], [5.776, 9.61, 17.409], [-0.005, 3.858, 17.427], [1.922, 5.755, 17.396], [3.849, -0.041, 17.448], [5.775, 5.755, 17.396], [7.703, -0.041, 17.448], [1.922, 1.897, 17.5], [3.849, 7.663, 17.414], [5.775, 1.897, 17.5], [-0.004, 7.663, 17.414], [1.922, -0.023, 19.503], [3.848, 5.766, 19.474], [5.775, -0.023, 19.503], [-0.005, 5.766, 19.474], [1.921, 7.661, 19.499], [3.848, 1.896, 19.531], [5.775, 7.661, 19.499], [7.702, 1.896, 19.531], [1.921, 3.807, 19.561], [3.849, 9.57, 19.53], [5.775, 3.807, 19.561], [-0.005, 9.57, 19.53], [1.92, 1.898, 21.602], [3.848, 7.659, 21.559], [5.775, 1.898, 21.602], [-0.006, 7.659, 21.56], [1.921, 9.576, 21.59], [3.847, 3.825, 21.627], [5.775, 9.576, 21.59], [7.701, 3.825, 21.627], [1.921, 5.721, 21.621], [3.848, 11.497, 21.601], [5.775, 5.721, 21.621], [-0.006, 11.497, 21.602]]}, "structure_relaxed_in_r2scan": {"lattice_angstrom": [[7.707, 0.0, 0.0], [0.0, 11.561, 0.0], [-1.931, 5.656, 37.655]], "species": ["Nb", "Nb", "Pt", "Pt", "Nb", "Nb", "Pt", "Pt", "Pt", "Pt", "Pt", "Pt", "Pt", "Nb", "Pt", "Nb", "Nb", "Nb", "Pt", "Pt", "Pt", "Pt", "Pt", "Pt", "P", "P", "P", "P", "P", "P", "Ga", "Ga", "Ga", "Ga", "Ga", "Ga", "P", "P", "P", "P", "P", "P", "Ga", "Ga", "Ga", "Ga", "Ga", "Ga", "P", "P", "P", "P", "P", "P", "Ga", "Ga", "Ga", "Ga", "Ga", "Ga", "P", "P", "P", "P", "P", "P", "Ga", "Ga", "Ga", "Ga", "Ga", "Ga", "P", "P", "P", "P", "P", "P", "Ga", "Ga", "Ga", "Ga", "Ga", "Ga", "P", "P", "P", "P", "P", "P", "Ga", "Ga", "Ga", "Ga", "Ga", "Ga", "P", "P", "P", "P", "P", "P", "Ga", "Ga", "Ga", "Ga", "Ga", "Ga", "P", "P", "P", "P", "P", "P", "Ga", "Ga", "Ga", "Ga", "Ga", "Ga", "P", "P", "P", "P", "P", "P", "Pt", "Pt", "Pt", "Pt", "Nb", "Nb", "Nb", "Nb", "Pt", "Pt", "Pt", "Pt", "Pt", "Pt", "Nb", "Nb", "Pt", "Pt", "Nb", "Nb", "Pt", "Pt", "Pt", "Pt", "Pt", "Pt", "Pt", "Pt", "Nb", "Nb", "Nb", "Nb", "Pt", "Pt", "Pt", "Pt", "Pt", "Pt", "Pt", "Pt", "Nb", "Nb", "Nb", "Nb", "Pt", "Pt", "Pt", "Pt", "Pt", "Pt", "Pt", "Pt", "Nb", "Nb", "Nb", "Nb", "Pt", "Pt", "Pt", "Pt"], "cartesian_positions_angstrom": [[3.854, 5.782, -14.05], [0.0, 5.782, -14.05], [5.781, 3.865, -14.027], [1.927, 3.865, -14.027], [5.781, 0.04, -13.98], [1.927, 0.041, -13.981], [0.0, 9.722, -13.978], [3.854, 9.722, -13.978], [0.0, 1.938, -13.919], [3.854, 1.938, -13.919], [5.781, 7.734, -13.939], [1.927, 7.734, -13.939], [5.781, 5.813, -12.046], [1.927, 2.025, -12.031], [1.927, 5.813, -12.045], [5.781, 2.025, -12.031], [0.0, 7.735, -11.928], [3.854, 7.735, -11.928], [0.0, 0.084, -11.768], [3.854, 0.084, -11.768], [5.781, 9.668, -11.93], [1.927, 9.668, -11.93], [0.0, 3.863, -11.66], [3.854, 3.863, -11.66], [7.706, 9.686, -10.331], [3.854, 9.686, -10.331], [7.707, 5.829, -10.264], [3.853, 5.829, -10.264], [-0.0, 1.92, -10.227], [3.853, 1.919, -10.227], [1.926, 5.76, -8.872], [5.78, 5.76, -8.872], [1.926, 9.641, -8.879], [5.78, 9.64, -8.878], [5.78, 1.919, -8.806], [1.926, 1.919, -8.805], [1.926, 7.704, -7.518], [5.78, 7.704, -7.518], [1.926, 11.548, -7.489], [1.926, 3.853, -7.488], [5.78, 3.853, -7.488], [5.78, 11.548, -7.489], [3.853, -0.001, -6.126], [3.853, 3.851, -6.126], [3.853, 7.71, -6.149], [-0.001, -0.002, -6.126], [-0.0, 3.851, -6.126], [-0.001, 7.71, -6.148], [3.854, 1.927, -4.769], [3.854, 5.781, -4.769], [3.854, 9.634, -4.769], [0.0, 1.927, -4.769], [0.0, 5.781, -4.769], [0.0, 9.634, -4.769], [5.781, 9.634, -3.406], [5.781, 1.927, -3.406], [5.781, 5.781, -3.406], [1.927, 9.634, -3.406], [1.927, 1.927, -3.406], [1.927, 5.781, -3.406], [5.781, 0.0, -2.044], [5.781, 3.854, -2.044], [5.781, 7.708, -2.044], [1.927, 0.0, -2.044], [1.927, 3.854, -2.044], [1.927, 7.708, -2.044], [0.0, 7.708, -0.681], [0.0, 0.0, -0.681], [0.0, 3.854, -0.681], [3.854, 7.708, -0.681], [3.854, 0.0, -0.681], [3.854, 3.854, -0.681], [0.0, 9.634, 0.681], [0.0, 1.927, 0.681], [0.0, 5.781, 0.681], [3.854, 9.634, 0.681], [3.854, 1.927, 0.681], [3.854, 5.781, 0.681], [1.927, 5.781, 2.044], [1.927, 9.634, 2.044], [1.927, 1.927, 2.044], [5.781, 5.781, 2.044], [5.781, 9.634, 2.044], [5.781, 1.927, 2.044], [1.927, 7.708, 3.406], [1.927, 0.0, 3.406], [1.927, 3.854, 3.406], [5.781, 7.708, 3.406], [5.781, 0.0, 3.406], [5.781, 3.854, 3.406], [3.854, 3.854, 4.769], [3.854, 7.708, 4.769], [3.854, 0.0, 4.769], [7.708, 3.854, 4.769], [7.708, 7.708, 4.769], [7.708, 0.0, 4.769], [3.853, 5.793, 6.143], [3.854, 9.623, 6.144], [3.853, 1.927, 6.116], [7.707, 5.793, 6.143], [7.707, 9.623, 6.144], [7.707, 1.927, 6.116], [5.78, 1.925, 7.466], [1.926, 1.925, 7.466], [1.926, 5.817, 7.513], [5.78, 5.817, 7.513], [1.926, 9.606, 7.517], [5.78, 9.606, 7.517], [5.779, 3.857, 8.817], [1.926, 3.857, 8.817], [1.926, 11.565, 8.826], [5.78, 11.564, 8.826], [5.78, 7.71, 8.954], [1.926, 7.71, 8.954], [-0.001, 3.814, 10.152], [3.852, 3.814, 10.152], [-0.001, 0.02, 10.17], [3.853, 0.02, 10.17], [-0.001, 7.726, 10.344], [3.853, 7.727, 10.344], [3.851, 1.936, 11.621], [-0.003, 1.936, 11.621], [7.705, 5.608, 11.721], [3.851, 5.608, 11.721], [7.705, 9.789, 11.722], [3.851, 9.789, 11.723], [1.924, 5.692, 13.097], [5.778, 5.692, 13.097], [1.924, 9.543, 13.099], [5.778, 9.543, 13.099], [3.851, 7.648, 13.225], [7.704, 7.648, 13.225], [5.778, 1.837, 13.347], [1.924, 1.837, 13.347], [7.704, 11.543, 13.433], [3.851, 11.543, 13.433], [3.851, 3.768, 13.398], [7.704, 3.768, 13.398], [1.924, 7.732, 15.227], [5.777, 7.732, 15.227], [3.85, 9.632, 15.378], [-0.003, 9.632, 15.378], [3.85, 5.768, 15.31], [7.704, 5.768, 15.31], [5.777, 3.818, 15.382], [1.924, 3.818, 15.382], [3.85, 1.942, 15.45], [-0.003, 1.942, 15.45], [5.777, 11.558, 15.446], [1.924, 11.558, 15.446], [1.924, 9.604, 17.401], [3.85, 3.875, 17.416], [5.777, 9.604, 17.401], [-0.003, 3.875, 17.416], [1.923, 5.76, 17.378], [3.85, -0.041, 17.463], [5.777, 5.76, 17.378], [7.704, -0.041, 17.463], [1.924, 1.914, 17.532], [3.85, 7.663, 17.422], [5.777, 1.914, 17.532], [-0.003, 7.663, 17.422], [1.923, -0.047, 19.502], [3.85, 5.749, 19.476], [5.777, -0.047, 19.502], [-0.004, 5.749, 19.476], [1.923, 7.652, 19.508], [3.85, 1.88, 19.539], [5.777, 7.652, 19.508], [7.704, 1.88, 19.539], [1.923, 3.799, 19.569], [3.85, 9.556, 19.528], [5.777, 3.799, 19.569], [-0.004, 9.556, 19.528], [1.923, 1.865, 21.593], [3.85, 7.637, 21.556], [5.777, 1.865, 21.593], [-0.004, 7.637, 21.556], [1.923, 9.55, 21.569], [3.85, 3.819, 21.641], [5.777, 9.55, 21.569], [7.704, 3.819, 21.641], [1.923, 5.701, 21.625], [3.85, 11.471, 21.6], [5.777, 5.701, 21.625], [-0.004, 11.471, 21.6]]}}, {"contact_face": "(001)", "contact_strains_percent": [3.0, -2.9], "area_angstrom2": 44.6, "formula": "Ga30Nb12P26Pt30", "electron_barrier_eV": 1.33, "hole_barrier_eV": 0.9, "interface_energy_J_per_m2": 1.08, "k_mesh": [6, 4, 1], "largest_force_eV_per_angstrom": 0.06, "relaxation_settled": true, "thickest_mixed_layer_angstrom": 2.2, "contact_atoms": 42, "contact_atoms_over_3.6_angstrom_from_the_semiconductors": 24, "structure_from_the_learned_potential": {"lattice_angstrom": [[3.854, 3.854, 0.0], [-7.707, 3.854, 0.0], [0.212, 1.544, 40.109]], "species": ["Nb", "Nb", "Nb", "Nb", "Pt", "Pt", "Pt", "Pt", "Ga", "Pt", "Ga", "Ga", "Pt", "Pt", "P", "Pt", "P", "Ga", "Ga", "Ga", "P", "P", "P", "Ga", "Ga", "Ga", "P", "P", "P", "Ga", "Ga", "Ga", "P", "P", "P", "Ga", "Ga", "Ga", "P", "P", "P", "Ga", "Ga", "Ga", "P", "P", "P", "Ga", "Ga", "Ga", "P", "P", "P", "Ga", "Ga", "Ga", "P", "P", "P", "Ga", "Ga", "Ga", "P", "P", "P", "Ga", "Pt", "Pt", "Ga", "Ga", "Pt", "Pt", "Pt", "Pt", "Nb", "Nb", "Nb", "Nb", "Pt", "Pt", "Pt", "Pt", "Pt", "Pt", "Pt", "Pt", "Nb", "Nb", "Nb", "Nb", "Pt", "Pt", "Pt", "Pt", "Pt", "Pt", "Pt", "Pt"], "cartesian_positions_angstrom": [[-5.943, 3.208, -15.37], [0.821, 4.151, -15.295], [-4.031, 5.15, -15.277], [-1.1, 2.211, -15.24], [1.292, 1.675, -13.907], [-3.512, 2.771, -13.857], [-1.578, 4.702, -13.855], [3.175, 3.595, -13.739], [-5.952, 3.172, -12.652], [-1.17, 2.34, -12.396], [0.518, 4.554, -12.169], [-2.872, 4.259, -11.793], [1.398, 2.332, -11.304], [-3.675, 6.512, -10.69], [-0.384, 1.108, -10.582], [-4.911, 3.941, -10.556], [-0.053, 5.718, -10.152], [-2.066, 5.76, -8.896], [-5.568, 5.916, -8.904], [-1.941, 1.861, -8.865], [-5.768, 3.893, -7.547], [-1.94, 3.824, -7.528], [1.93, 3.857, -7.43], [-3.862, 3.842, -6.145], [0.037, 0.012, -6.124], [-0.029, 3.854, -6.128], [-3.854, 5.781, -4.769], [0.0, 1.927, -4.769], [-3.854, 1.927, -4.769], [-1.927, 1.927, -3.406], [-1.927, 5.781, -3.406], [1.927, 1.927, -3.406], [-1.927, 3.854, -2.044], [-5.781, 3.854, -2.044], [1.927, 3.854, -2.044], [0.0, 0.0, -0.681], [0.0, 3.854, -0.681], [-3.854, 3.854, -0.681], [0.0, 1.927, 0.681], [-3.854, 1.927, 0.681], [-3.854, 5.781, 0.681], [-1.927, 5.781, 2.044], [1.927, 1.927, 2.044], [-1.927, 1.927, 2.044], [-5.781, 3.854, 3.406], [1.927, 3.854, 3.406], [-1.927, 3.854, 3.406], [0.0, 3.854, 4.769], [-3.854, 3.854, 4.769], [0.0, 0.0, 4.769], [-3.87, 1.936, 6.131], [-3.849, 5.766, 6.135], [0.007, 1.93, 6.124], [-1.932, 1.942, 7.467], [-5.773, 5.766, 7.497], [-1.934, 5.786, 7.521], [1.966, 3.866, 8.804], [-1.868, 3.837, 8.864], [-5.873, 3.862, 8.908], [-3.86, 3.818, 10.108], [0.119, 3.75, 10.216], [-0.118, 0.099, 10.368], [0.016, 5.748, 11.418], [-4.13, 5.712, 11.547], [0.123, 2.013, 11.862], [-1.993, 5.389, 12.486], [-5.763, 5.115, 13.164], [-1.023, 3.365, 13.47], [-2.948, 1.814, 13.596], [-3.826, 6.776, 13.798], [-1.437, 6.184, 14.867], [-3.386, 4.271, 14.884], [1.434, 3.408, 14.936], [-0.276, 1.259, 14.97], [-0.927, 3.799, 16.321], [-5.707, 4.715, 16.322], [-2.833, 1.858, 16.412], [-3.807, 6.647, 16.523], [-1.379, 6.181, 17.734], [-0.434, 1.381, 17.752], [-3.306, 4.25, 17.744], [1.491, 3.29, 17.741], [-5.719, 4.741, 19.184], [-0.909, 3.781, 19.196], [-3.795, 6.674, 19.238], [-2.83, 1.846, 19.211], [1.499, 3.296, 20.597], [-1.385, 6.183, 20.601], [-0.424, 1.373, 20.61], [-3.314, 4.258, 20.606], [-5.718, 4.735, 21.985], [-0.907, 3.779, 22.0], [-3.792, 6.666, 22.032], [-2.835, 1.855, 22.003], [1.491, 3.309, 23.426], [-1.377, 6.174, 23.467], [-0.437, 1.38, 23.471], [-3.299, 4.253, 23.458]]}, "structure_relaxed_in_r2scan": {"lattice_angstrom": [[3.854, 3.854, 0.0], [-7.707, 3.854, 0.0], [0.196, 1.522, 40.075]], "species": ["Nb", "Nb", "Nb", "Nb", "Pt", "Pt", "Pt", "Pt", "Ga", "Pt", "Ga", "Ga", "Pt", "Pt", "P", "Pt", "P", "Ga", "Ga", "Ga", "P", "P", "P", "Ga", "Ga", "Ga", "P", "P", "P", "Ga", "Ga", "Ga", "P", "P", "P", "Ga", "Ga", "Ga", "P", "P", "P", "Ga", "Ga", "Ga", "P", "P", "P", "Ga", "Ga", "Ga", "P", "P", "P", "Ga", "Ga", "Ga", "P", "P", "P", "Ga", "Ga", "Ga", "P", "P", "P", "Ga", "Pt", "Pt", "Ga", "Ga", "Pt", "Pt", "Pt", "Pt", "Nb", "Nb", "Nb", "Nb", "Pt", "Pt", "Pt", "Pt", "Pt", "Pt", "Pt", "Pt", "Nb", "Nb", "Nb", "Nb", "Pt", "Pt", "Pt", "Pt", "Pt", "Pt", "Pt", "Pt"], "cartesian_positions_angstrom": [[-5.924, 3.237, -15.371], [0.826, 4.168, -15.297], [-4.015, 5.166, -15.251], [-1.086, 2.23, -15.239], [1.317, 1.735, -13.904], [-3.498, 2.796, -13.88], [-1.565, 4.707, -13.865], [3.25, 3.608, -13.722], [-5.894, 3.224, -12.662], [-1.158, 2.348, -12.399], [0.518, 4.579, -12.2], [-2.963, 4.298, -11.864], [1.366, 2.326, -11.274], [-3.698, 6.518, -10.711], [-0.415, 1.086, -10.616], [-4.927, 3.933, -10.501], [-0.067, 5.681, -10.136], [-2.08, 5.759, -8.901], [-5.551, 5.902, -8.894], [-1.963, 1.851, -8.867], [-5.759, 3.89, -7.528], [-1.955, 3.816, -7.536], [1.927, 3.85, -7.432], [-3.858, 3.837, -6.137], [0.03, 0.012, -6.123], [-0.039, 3.852, -6.133], [-3.854, 5.781, -4.769], [0.0, 1.927, -4.769], [-3.854, 1.927, -4.769], [-1.927, 1.927, -3.406], [-1.927, 5.781, -3.406], [1.927, 1.927, -3.406], [-1.927, 3.854, -2.044], [-5.781, 3.854, -2.044], [1.927, 3.854, -2.044], [0.0, 0.0, -0.681], [0.0, 3.854, -0.681], [-3.854, 3.854, -0.681], [0.0, 1.927, 0.681], [-3.854, 1.927, 0.681], [-3.854, 5.781, 0.681], [-1.927, 5.781, 2.044], [1.927, 1.927, 2.044], [-1.927, 1.927, 2.044], [-5.781, 3.854, 3.406], [1.927, 3.854, 3.406], [-1.927, 3.854, 3.406], [0.0, 3.854, 4.769], [-3.854, 3.854, 4.769], [0.0, 0.0, 4.769], [-3.87, 1.937, 6.132], [-3.852, 5.767, 6.138], [0.005, 1.93, 6.125], [-1.934, 1.938, 7.467], [-5.778, 5.765, 7.5], [-1.935, 5.786, 7.521], [1.958, 3.866, 8.813], [-1.87, 3.837, 8.86], [-5.879, 3.862, 8.909], [-3.861, 3.823, 10.098], [0.101, 3.754, 10.228], [-0.121, 0.091, 10.375], [0.011, 5.762, 11.41], [-4.124, 5.703, 11.546], [0.128, 2.011, 11.875], [-1.991, 5.424, 12.509], [-5.748, 5.159, 13.161], [-0.985, 3.391, 13.466], [-2.95, 1.858, 13.6], [-3.817, 6.743, 13.844], [-1.438, 6.136, 14.901], [-3.393, 4.242, 14.906], [1.428, 3.436, 14.946], [-0.239, 1.253, 14.947], [-0.926, 3.782, 16.32], [-5.697, 4.723, 16.311], [-2.829, 1.839, 16.44], [-3.806, 6.658, 16.534], [-1.375, 6.174, 17.732], [-0.434, 1.373, 17.757], [-3.303, 4.248, 17.752], [1.496, 3.296, 17.758], [-5.719, 4.734, 19.173], [-0.906, 3.786, 19.198], [-3.795, 6.663, 19.229], [-2.826, 1.849, 19.206], [1.503, 3.297, 20.587], [-1.381, 6.18, 20.588], [-0.421, 1.372, 20.603], [-3.312, 4.259, 20.59], [-5.716, 4.738, 21.965], [-0.905, 3.779, 21.986], [-3.789, 6.664, 22.018], [-2.838, 1.859, 21.996], [1.492, 3.305, 23.397], [-1.385, 6.179, 23.438], [-0.436, 1.373, 23.447], [-3.306, 4.247, 23.423]]}}], "notes_on_the_results": {"notes": ["in cells 1, 2 and 3 the two interfaces together are rich in the semiconductor's anions, as the search could choose among a face's endings and add atoms; a real contact with fewer to draw on could have another barrier", "the chemical potentials given are in the middle of the range that the two crystals allow; the search could add or remove atoms at those, as if from a reservoir, and the interface energy includes what that gained; had the two crystals been their only source, with pure elements left over, the same cells would give about 1.7 J/m², or less if those elements reacted in turn", "in 2 of its 4 cells the two crystals have mixed, so the interface isn't abrupt: the barrier there is that of the mixed layer found, and not of the contact's own crystal and face, and the interface energy includes the heat of that reaction, as far as this thin cell and short search let it go"]}, "run_times": ["structure search with the learned potential PET-MAD, 7 runs (93 to 194 atoms): 344 to 1,599 s each on 16 vCPUs (AMD EPYC).", "r²SCAN relaxation in our DFT code, 4 runs (98 to 186 atoms): 158 to 408 s each on 16 vCPUs (Intel Xeon).", "r²SCAN single point in our DFT code (182 atoms): 1,309 s on 16 vCPUs (Intel Xeon).", "r²SCAN single point in our DFT code, 3 runs (98 to 186 atoms): 184 to 259 s each on 16 vCPUs (AMD EPYC, Intel Xeon)."]}